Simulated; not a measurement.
{"formula": "Cd2SnS4", "space_group": "I-4", "property": "orbital make-up of the electronic states", "method": {"name": "r²SCAN+rVV10, with Löwdin's projections of the states", "program": "our DFT code", "known_error": "In our tests on 61 crystals, our DFT code and VASP agreed within 0.05 eV on a centre and 1 point on a share nine times in ten, but another choice of orbitals often changes a share by 10 to 60% of itself, and typically moves a centre by 0.1 eV, or by 0.3 for an early metal's d and 0.7 for a metal's p."}, "notes": ["Our DFT code projects the states on free atoms' orbitals, made orthogonal by Löwdin's method, and our own script averages over energy, so counts and shares are approximate.", "A shell's centre is the mean energy of the middle 80% of its filled states, over all its element's atoms, and its marks are the means around their 10% and 90% points. Its count includes its share of the bonds, so a formally empty shell has one too.", "In our tests against measurement (in arXiv:1505.05245 and arXiv:2007.11150), r²SCAN put the d states of Zn and Cd 1.6 to 3.2 eV too high.", "Energies are from the valence-band top, and states are counted down to −17 eV. A shell may have gaps between its marks, so its centre is a mean and needn't be a level. Weight in a distant band can pull a mark far out, and the centre too.", "The shares of the highest filled and the lowest empty state are means over any states that are degenerate with them. Those within 0.3 eV can differ, since a flatter band nearby can outweigh that state.", "These states are calculated without spin–orbit coupling, which would split Sn 5p.", "The remaining notes are on the crystal's structure and ground state.", "The gap in r²SCAN+rVV10 is typically 20 to 30% too narrow, by our tests."], "caution": "Some of these results are doubtful; see the notes after them.", "structure": {"cell": {"a": 5.589, "c": 11.254}, "sites": [["Cd", "2a", 0, 0, 0], ["Cd", "2c", 0, 0.5, 0.25], ["Sn", "2b", 0, 0, 0.5], ["S", "8g", 0.2153, 0.2626, 0.6319]], "relaxed_in": "r²SCAN+rVV10", "starting_structure": "a calculated one from the Open Quantum Materials Database"}, "values": {"filled_shells": {"Cd 4d": {"electrons_per_atom": 10.0, "centre_eV": -7.55, "lower_mark_eV": -7.8, "upper_mark_eV": -7.1}, "Sn 5s": {"electrons_per_atom": 1.2, "centre_eV": -8.19, "lower_mark_eV": -13.1, "upper_mark_eV": -5.5}, "Sn 5p": {"electrons_per_atom": 2.0, "centre_eV": null, "lower_mark_eV": null, "upper_mark_eV": -2.0}, "S 3p": {"electrons_per_atom": 4.9, "centre_eV": -1.96, "lower_mark_eV": -4.9, "upper_mark_eV": -0.5}}, "shares_within_0.3_eV_of_the_valence_band_top_percent": {"S 3p": 93, "Cd 4d": 3, "Sn 5p": 1, "the rest": 3}, "shares_within_0.3_eV_of_the_conduction_band_bottom_percent": {"S 3p": 32, "Sn 5s": 19, "the rest": 48}, "shares_of_the_highest_filled_state_percent": {"S 3p": 94, "Cd 4d": 3, "Sn 5p": 1, "the rest": 2}, "shares_of_the_lowest_empty_state_percent": {"S 3p": 27, "Sn 5s": 19, "the rest": 54}}, "ground_state": {"method": "r²SCAN+rVV10", "program": "our DFT code", "energy_above_hull_meV_per_atom": 40, "magnetic_order": "none"}, "notes_on_the_results": {"notes": ["Part of Sn 5p lies far down, among the s bands, which pull its lower mark down to −12.2 eV, and can pull its centre too, which comes out at −5.56 eV, so neither is given as a value.", "The rest of the states lies in shells that aren't named, such as most elements' outer s, or in no orbital, as between the atoms. At the conduction-band bottom it is so large that the named shells are a poor description. Most metals' empty p shells aren't projected on, so their neighbours' counts and shares take in part of that weight."]}, "run_times": {"this_property": ["Our DFT code, r²SCAN+rVV10 single point with density of states (7 atoms, 5×5×5 k-mesh, 11×11×11 k-mesh for the density of states): 29 s on 16 vCPUs (Intel Xeon)."]}}